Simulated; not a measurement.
{"formula": "CsPbCl3", "space_group": "Pm-3m", "property": "relaxed structure and ground state", "method": {"name": "LDA", "program": "dft", "in_general": "The crystal is relaxed with density functional theory in a plane-wave PAW code, using LDA, the local density approximation, with spin. DFT starts from a learned potential's guess (PET-MAD or PET-OMat) where that lies near the starting structure, and from the starting structure too where the guess goes far. A few collinear magnetic orders are tried wherever a moment survives, and the relaxation keeps the starting symmetry unless such an order lowers it. All this is at 0 K, for perfectly ordered crystals, without zero-point energy, spin–orbit coupling, a Hubbard U or long-range dispersion forces.", "caveats": ["Spin–orbit coupling, which is left out, may narrow this gap. In our tests on 186 insulators with lead, pooled over methods from PBE and r²SCAN to hybrids and G₀W₀, it took 0.3 eV off the gap in the median, and up to 1.4.", "Its PAW files were made for PBE, and in tests two programs' LDA formation energies typically differed by 0.01 eV per atom, and by 0.02 in oxides."]}, "structure": {"cell": {"a": 5.522}, "sites": [["Cs", "1a", 0, 0, 0], ["Pb", "1b", 0.5, 0.5, 0.5], ["Cl", "3c", 0, 0.5, 0.5]], "relaxed_in": "LDA", "starting_structure": "a calculated one from the Materials Project", "before_relaxation": {"space_group": "Pm-3m", "cell": {"a": 5.68}, "sites": [["Cs", "1a", 0, 0, 0], ["Pb", "1b", 0.5, 0.5, 0.5], ["Cl", "3c", 0, 0.5, 0.5]]}}, "values": {"volume_Å3_per_atom": 33.68, "density_g_per_cm3": 4.4, "formation_energy_eV_per_atom": -1.652, "band_gap_eV": 1.53, "least_direct_gap_eV": 1.53, "magnetic_order": "none"}, "notes_on_the_results": {"notes": ["Relaxed CsPbCl₃: space group Pm-3m, 5 atoms in the primitive cell, 33.68 Å³ per atom, 4.40 g/cm³", "Neighbours: Cs has 12 Cl at 3.90 Å [CsCl₁₂ cuboctahedron]. Pb has 6 Cl at 2.76 Å [PbCl₆ octahedron]. Cl has 2 Pb at 2.76 Å (180° apart) and 4 Cs at 3.90 Å.", "Formation energy: −1.652 eV per atom, from bcc Cs (space group Im-3m), fcc Pb (space group Fm-3m) and Cl₂ molecules.", "Magnetism: no moments survive from a start with parallel spins.", "Band gap (LDA): 1.53 eV, direct, at R. Spin–orbit coupling, which is left out, may narrow this gap. In our tests on 186 insulators with lead, pooled over methods from PBE and r²SCAN to hybrids and G₀W₀, it took 0.3 eV off the gap in the median, and up to 1.4."]}, "run_times": {"this_calculation": ["LDA single point, 2 runs (5 atoms): 2 s (54 k-points, spin-polarised) and 2 s (256 k-points) on 4 vCPUs (AMD EPYC).", "LDA relaxation (5 atoms, 54 k-points, 5 steps): 5 s on 4 vCPUs (AMD EPYC).", "LDA single point with band energies, 2 runs (5 atoms, 54 k-points): 2 s (bands at 11 k-points) and 3 s (bands at 36 k-points) on 4 vCPUs (AMD EPYC).", "Together these used 56 vCPU-seconds."]}}